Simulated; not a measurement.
{"formula": "Sr4ZrTi3O12", "space_group": "Pmmm", "property": "Seebeck coefficient against doping and temperature", "of": {"carriers": "electrons"}, "method": {"name": "Boltzmann equation at a constant relaxation time, on HSE06's bands with spin–orbit coupling, as our own script fitted them to its levels and r²SCAN's", "program": "The DFT code and BoltzTraP2 26.3.1", "known_error": "In our only tests with gaps over 1 eV in r²SCAN, on three oxides and TiCoSb, whose gaps reach 2.2 eV, it fell short of all 14 measured coefficients, typically by a third. Our checks add no k-points between the lines that a note describes, so a value can occasionally be off by several times what they show, above all where many bands cross near an edge, as in a supercell."}, "notes": ["Each mass is that of one parabolic band with as many electrons and the same conductivity or Seebeck coefficient.", "The values without an axis are for grains of all orientations side by side.", "While one sign of carrier conducts, the coefficient depends on how the relaxation time changes with energy, and not on its length. The second set of values has scattering in proportion to the density of states, which in doped crystals missed measurements by more, nearly always falling short, and sometimes had the wrong sign.", "The highest power factor is sought among the dopings of 10¹⁷ to 10²¹ per cm³ that give the coefficient the carriers' own sign, and leave the Fermi level within 0.5 eV of the gap.", "Doping only moves the Fermi level in the static crystal's bands, which is crude at 10²¹ per cm³. Phonon drag and polarons are left out, and whether the crystal can be so doped or so heated isn't calculated.", "The remaining notes are on the crystal's structure and ground state.", "The gap in r²SCAN is typically 20 to 30% too narrow, by our tests."], "values": {"net_doping_per_cm3": [1e+18, 1e+19, 1e+20, 1e+21], "seebeck_coefficient_microvolt_per_K": {"300 K": [-594, -397, -209, -71], "600 K": [-690, -492, -297, -124], "900 K": [-741, -542, -345, -159]}, "seebeck_coefficient_with_scattering_by_density_of_states_microvolt_per_K": {"300 K": [-525, -329, -153, -29], "600 K": [-627, -429, -237, -80], "900 K": [-687, -489, -294, -123]}, "seebeck_coefficient_by_axis_microvolt_per_K": {"a": {"300 K": [-600, -403, -215, -78], "600 K": [-701, -503, -308, -136], "900 K": [-754, -556, -359, -172]}, "b": {"300 K": [-593, -396, -207, -66], "600 K": [-684, -486, -291, -117], "900 K": [-735, -536, -340, -154]}, "c": {"300 K": [-589, -392, -204, -66], "600 K": [-681, -483, -288, -112], "900 K": [-726, -528, -331, -142]}}, "conductivity_over_relaxation_time_1e18_per_ohm_m_s": {"300 K": [0.035, 0.35, 3.4, 30], "600 K": [0.032, 0.32, 3.1, 28], "900 K": [0.028, 0.28, 2.8, 26]}, "conductivity_over_relaxation_time_by_axis_1e18_per_ohm_m_s": {"a": {"300 K": [0.039, 0.39, 3.9, 37], "600 K": [0.038, 0.38, 3.8, 36], "900 K": [0.036, 0.36, 3.6, 35]}, "b": {"300 K": [0.034, 0.34, 3.3, 28], "600 K": [0.03, 0.3, 2.9, 25], "900 K": [0.026, 0.26, 2.6, 23]}, "c": {"300 K": [0.031, 0.31, 3.1, 25], "600 K": [0.027, 0.27, 2.6, 22], "900 K": [0.023, 0.23, 2.3, 20]}}, "fermi_level_above_the_conduction_band_bottom_eV": {"300 K": [-0.11, -0.04, 0.02, 0.15], "600 K": [-0.28, -0.16, -0.03, 0.13], "900 K": [-0.47, -0.29, -0.11, 0.11]}, "conductivity_mass_in_electron_masses": {"300 K": [0.81, 0.81, 0.82, 0.94], "600 K": [0.89, 0.89, 0.9, 1.0], "900 K": [0.99, 0.99, 1.0, 1.1]}, "seebeck_mass_in_electron_masses": {"300 K": [2.2, 2.2, 2.2, 2.4], "600 K": [2.3, 2.3, 2.3, 2.3], "900 K": [2.3, 2.3, 2.3, 2.2]}, "highest_power_factor_over_relaxation_time_1e10_W_per_m_K2_s": {"300 K": 17, "600 K": 44, "900 K": 65}, "doping_at_that_power_factor_per_cm3": {"300 K": 3e+20, "600 K": 7e+20, "900 K": 9e+20}, "seebeck_coefficient_at_that_power_factor_microvolt_per_K": {"300 K": -140, "600 K": -149, "900 K": -165}, "gap_of_these_bands_eV": 3.54}, "structure": {"cell": {"a": 3.988, "b": 5.601, "c": 11.208}, "sites": [["Sr", "1a", 0, 0, 0], ["Sr", "1c", 0, 0, 0.5], ["Sr", "2r", 0, 0.5, 0.2606], ["Zr", "1f", 0.5, 0.5, 0], ["Ti", "1h", 0.5, 0.5, 0.5], ["Ti", "2s", 0.5, 0, 0.2549], ["O", "1e", 0, 0.5, 0], ["O", "1g", 0, 0.5, 0.5], ["O", "2q", 0, 0, 0.2584], ["O", "4v", 0.5, 0.2395, 0.1314], ["O", "4v", 0.5, 0.2527, 0.3773]], "relaxed_in": "r²SCAN", "starting_structure": "a calculated one from the Materials Project"}, "ground_state": {"method": "r²SCAN", "program": "dft", "energy_above_hull_meV_per_atom": 26, "magnetic_order": "none"}, "notes_on_the_results": {"notes": ["The bands are r²SCAN's, corrected by a fit to HSE06's own levels at 38 k-points. Near the edges the fit misses a point that is left out of it by about 2 meV, on average.", "The bands have a gap of 3.54 eV, against a gap of 2.46 eV in r²SCAN with spin–orbit coupling.", "Within 0.3 eV of their bottom, the conduction bands have minima at Γ (one valley, shared by 2 bands), at Γ (one valley, 0.04 eV higher), at a point near k = (0, 0.22, 0.5) (2 valleys, 0.14 eV higher) and at the zone-boundary point k = (0, 0.5, 0) (one valley, 0.23 eV higher). Here k is in the reciprocal axes of the conventional cell. Valleys with a barrier of under 15 meV between them count as one. Where two bands cross, the interpolation can make the crossing look like a valley.", "The sums count the calculated bands' states within 1.2 eV of the band edges, with BoltzTraP2's limit on the Fermi function's argument (fd._FD_XMAX) set to 60. For the second set, our script finds the mean squared velocity at each energy in bins of 0.005 meV, on up to eight randomly shifted k-meshes.", "BoltzTraP2 interpolated the bands from 592 k-points that symmetry leaves distinct, and misses further points near the edges by about 1 meV. The crystal's lattice planes lie up to 11.2 Å apart, so each k-point near a band edge was put on a line of 12 across the zone, at right angles to those planes. As a check, the sums were repeated with lines of half as many, and with a Fourier series that is smoother from one line to the next, each time with other random shifts. That changes the given tables of Seebeck coefficients and conductivities by 1% or less, with a coefficient's size taken as at least 86 μV/K and at most 500."]}, "run_times": {"this_property": ["r²SCAN+SOC single point with band energies, 6 runs (20 atoms, 32 k-points): from 15 s (bands at 8 k-points) to 2.0 min (bands at 69 k-points) on 16 vCPUs, summing to 4.6 min.", "Gaussian-process model of a hybrid's correction to the bands, 3 runs: 2 s each on 4 vCPUs (Intel Xeon), summing to 6 s.", "HSE06+SOC single point with band energies, 3 runs (20 atoms, 18 k-points, light settings): from 68 s (bands at 9 k-points) to 96 s (bands at 12 k-points) on 16 vCPUs (AMD EPYC), summing to 4.2 min.", "r²SCAN+SOC single point with band energies, 4 runs (20 atoms, 32 k-points, bands at 82 k-points): 87 s to 2.0 min each on 16 vCPUs (Intel Xeon), summing to 6.7 min.", "BoltzTraP2, band interpolation and Boltzmann transport, 3 runs (20 atoms, 17 bands): from 19 s (370 irreducible k-points) to 30 s (592 irreducible k-points) on 4 vCPUs (AMD EPYC), summing to 75 s.", "BoltzTraP2, band interpolation and search for valleys (20 atoms, 17 bands, 270 irreducible k-points): 5 s on 4 vCPUs (AMD EPYC).", "Together these used 4.2 vCPU-hours."]}}